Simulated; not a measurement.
{"formula": "MgRh3(SO4)6", "space_group": "R3", "property": "electric field gradients and quadrupole couplings", "method": {"name": "r²SCAN", "program": "dft", "known_error": "In our tests on 74 crystals, none a known magnet or with a U, 83 quadrupole couplings lay typically 10% from the measured ones, but small ones can be far off, and in four salts with nearly degenerate d orbitals Fe's Mössbauer splittings were mostly 1.6 to 3 times too large."}, "notes": ["The gradients are for atoms at rest. Vzz is the tensor's principal value of largest size. A coupling is the size of eQVzz/h, for the isotope's tabulated quadrupole moment Q (Stone, IAEA, INDC(NDS)-0833, 2021). A site's number counts its element's sites in the structure's order.", "The gradients are those of the magnetic state, whose order, uneven filling of the orbitals or slight distortion can give a site a gradient or an asymmetry that the structure's symmetry forbids. Where it makes a site's atoms differ, the largest is given. An NQR line leaves out the hyperfine field of that order, which would split it.", "The remaining notes are on the crystal's structure and ground state.", "Without a U, r²SCAN can turn an insulating oxide or halide with moments into a metal.", "r²SCAN can give a metal moments that are too large, or that the real one lacks, and can choose the wrong order."], "caution": "Some of these results are doubtful; see the notes after them.", "values": {"sites": {"Mg": {"Vzz_1e21_V_per_m2": -0.46, "asymmetry": 0.0, "Vzz_axis": "along c", "isotope": "25Mg", "quadrupole_coupling_size_MHz": 2.2, "highest_NQR_line_MHz": 0.66}, "Rh1": {"Vzz_1e21_V_per_m2": 2.6, "asymmetry": 0.0}, "Rh2": {"Vzz_1e21_V_per_m2": 7.94, "asymmetry": 0.0}, "Rh3": {"Vzz_1e21_V_per_m2": 4.1, "asymmetry": 0.0}, "S1": {"Vzz_1e21_V_per_m2": -2.66, "asymmetry": 0.86, "isotope": "33S", "quadrupole_coupling_size_MHz": 4.46, "highest_NQR_line_MHz": 2.49}, "S2": {"Vzz_1e21_V_per_m2": -1.78, "asymmetry": 0.99, "isotope": "33S", "quadrupole_coupling_size_MHz": 2.99, "highest_NQR_line_MHz": 1.72}, "O1": {"Vzz_1e21_V_per_m2": 13.3, "asymmetry": 0.06, "isotope": "17O", "quadrupole_coupling_size_MHz": 8.21, "highest_NQR_line_MHz": 2.46}, "O2": {"Vzz_1e21_V_per_m2": 13.0, "asymmetry": 0.08, "isotope": "17O", "quadrupole_coupling_size_MHz": 8.04, "highest_NQR_line_MHz": 2.41}, "O3": {"Vzz_1e21_V_per_m2": 15.0, "asymmetry": 0.48, "isotope": "17O", "quadrupole_coupling_size_MHz": 9.26, "highest_NQR_line_MHz": 2.67}, "O4": {"Vzz_1e21_V_per_m2": 15.0, "asymmetry": 0.36, "isotope": "17O", "quadrupole_coupling_size_MHz": 9.28, "highest_NQR_line_MHz": 2.72}, "O5": {"Vzz_1e21_V_per_m2": 15.9, "asymmetry": 0.3, "isotope": "17O", "quadrupole_coupling_size_MHz": 9.83, "highest_NQR_line_MHz": 2.9}, "O6": {"Vzz_1e21_V_per_m2": 14.8, "asymmetry": 0.56, "isotope": "17O", "quadrupole_coupling_size_MHz": 9.19, "highest_NQR_line_MHz": 2.61}, "O7": {"Vzz_1e21_V_per_m2": 14.9, "asymmetry": 0.51, "isotope": "17O", "quadrupole_coupling_size_MHz": 9.22, "highest_NQR_line_MHz": 2.64}, "O8": {"Vzz_1e21_V_per_m2": 15.3, "asymmetry": 0.31, "isotope": "17O", "quadrupole_coupling_size_MHz": 9.49, "highest_NQR_line_MHz": 2.79}}}, "structure": {"cell": {"a": 8.114, "c": 22.311}, "sites": [["Mg", "3a", 0, 0, 0.0001], ["Rh", "3a", 0, 0, 0.2059], ["Rh", "3a", 0, 0, 0.5134], ["Rh", "3a", 0, 0, 0.7146], ["S", "9b", 0.0394, 0.3707, 0.2745], ["S", "9b", 0.0434, 0.6686, 0.7766], ["O", "9b", 0.0098, 0.8023, 0.054], ["O", "9b", 0.0549, 0.2228, 0.9448], ["O", "9b", 0.0939, 0.2331, 0.5622], ["O", "9b", 0.0962, 0.5369, 0.9251], ["O", "9b", 0.1227, 0.4525, 0.3336], ["O", "9b", 0.1689, 0.7168, 0.4381], ["O", "9b", 0.191, 0.764, 0.8246], ["O", "9b", 0.1956, 0.7615, 0.1274]], "relaxed_in": "r²SCAN", "starting_structure": "a guess, made by putting other elements into another crystal's structure, and relaxing or resizing it with learned potentials"}, "ground_state": {"method": "r²SCAN", "program": "dft", "energy_above_hull_meV_per_atom": 0, "magnetic_order": "ferromagnetic", "kind_of_order_is_decided_in_this_method": false}, "notes_on_the_results": {"notes": ["At Rh1, Rh2, Rh3, S1, S2, O1, O2, O3, O4, O5, O6, O7 and O8, a coarser mesh of k-points may change the gradient by up to a quarter, or by 0.04 × 10²¹ V/m² where it is small.", "Where the asymmetry is near 1, Vzz's sign and axis say little.", "The remaining notes are on the crystal's structure and ground state.", "The magnetic order is undecided, since the lowest states are too close to rank with confidence.", "The Rh ions lie on a symmetry axis and, by a rough count from the net moment, may have their d level partly filled. Uniform strains that split it led to no clearly lower state, but no run started from a Jahn–Teller distortion that alternates from ion to ion. So r²SCAN could have missed a gap that needs such a distortion, or an order of the orbitals or charges.", "The ground state's Fermi level lies less than 0.1 eV below a gap of about 1.9 eV, with 1 hole between them for every 34 atoms. A functional without exact exchange, or a high symmetry, can spread out a carrier that the real crystal traps."]}, "run_times": {"this_property": ["r²SCAN single point with electric field gradients, 2 runs (34 atoms, spin-polarised): 96 s (5×5×5 k-mesh) and 3.6 min (320 k-points) on 16 vCPUs (AMD EPYC)."]}}